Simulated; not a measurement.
{"guest": "H", "face": "Ir(111)", "about": "H on the face and between the atoms under it. That bears on whether it gathers at the face of a growing film of Ir, or is buried in it. The face was cut from the crystal with a = 3.86 Å.", "coverage": "6 H atoms in the cell, or 10.3 on each nm². One goes under the face while the others stay on their sites.", "method": "Plane-wave PAW DFT in VASP 6.6.1, with its usual datasets at 450 eV. rev-vdW-DF2 made the structures, from the proposals of the learned potential PET-MAD. RPBE, BEEF-vdW and r²SCAN+rVV10 are single points on those, with all lengths scaled to each one's own lattice. The face is an ideal one, in a small cell with no other defect, and energies are electronic unless they say otherwise. The slab is Ir54, 11.1 Å thick with its lowest 18 atoms held, in a cell of 0.58 nm² by 24.6 Å. Its k-mesh is 3×3 for structures and 4×4 shifted for energies, which are extrapolated from a Gaussian smearing of 0.2 eV, and have a dipole correction. The slab's runs have no spin, and each state was tested for a magnet from one start in rev-vdW-DF2. Against rev-vdW-DF2's, lengths are +0.7% in RPBE, +0.6% in BEEF-vdW, -0.4% in r²SCAN+rVV10. A depth is measured from the surface that a ball of radius 4 Å traces as it rolls over the film's nuclei. An atom is on the face where that is negative, shallow down to 2.15 Å, and deep from there to 4.3 Å.", "search": "PET-MAD relaxed 64 layers on the lone atom's sites, and DFT 3 of them. The layer is the lowest whose atoms all stay apart and on the face. The atom that goes under is PET-MAD's most weakly bound, among those whose removal moves no other by over 0.9 Å, if there are any. PET-MAD relaxed 480 starts of that atom, on the face and under it, and found 84 minima that leave the other atoms on their sites. DFT relaxed the lowest few of each zone, and also started in up to three shallow holes where PET-MAD has no minimum. A zone's state is the lowest that ended there. Any structure in which whole planes of the film had slid was set aside, even if lower, since these values are for the unfaulted film. PET-MAD then tried 96 bands between near minima, and 48 pushes of the atom. A top is the highest saddle that DFT converged on the lowest route that was found between two states, and was followed down on both sides. A route may begin at any site on the face whose depth is less than −0.8 Å, since moves along the face are taken to be easier. A lower state or route may exist, and a hop this near the face needn't have the bulk's barrier.", "known_errors": ["Our check against measurements, mostly quoted ones, had only lone atoms in pure metals, with no halogen and only two on a lattice site. It added the interstitials' zero-point energies. For the deepest H's energy against the enthalpy of solution in the bulk, in 14 cases (H), rev-vdW-DF2 was off by a mean 0.11 eV (24% of their mean size), and by 21% in the changes between them, which met our mark. The first figure is 42% in RPBE, 52% in BEEF-vdW and 23% in r²SCAN+rVV10. For the face's state against the deepest, beside the enthalpy of segregation, in 15 cases (C, S, Si and H), rev-vdW-DF2 was off by a mean 0.29 eV (23% of their mean size), and by 56% in the changes between them, which missed our mark. The first figure is 25% in RPBE, 25% in BEEF-vdW and 30% in r²SCAN+rVV10. Those on a lattice site were off by 0.70 eV (50%) and 0.75 eV (79%), against measurements that we had marked beforehand as weak.", "For the barriers against measured ones, most of which are of diffusion in the bulk and were set beside the inner hop's, in 15 cases (C, H, N and O), rev-vdW-DF2 was off by a mean 0.24 eV (18% of their mean size), and by 34% in the changes between them, which missed our mark. The first figure is 17% in RPBE, 19% in BEEF-vdW and 19% in r²SCAN+rVV10.", "In random samples, the differences between a case's states and tops moved by a mean 0.01 eV (1% of their mean size) and at most 0.10 eV, in 174 cases, with two more k-points each way in rev-vdW-DF2. Lone atoms' formation energies then moved by a mean 0.01 eV (1% of their mean size) and at most 0.14 eV, in 171 cases. The Bader charges' grid wasn't tested.", "Our DFT code, a second code with its own datasets, differed on the energies between states and tops by a mean 0.02 eV (1% of their mean size) and at most 0.14 eV, in 122 cases, and in r²SCAN+rVV10 by a mean 0.02 eV (1% of their mean size) and at most 0.15 eV, in 122 cases. It didn't repeat the formation energies.", "On lattice sites, a larger slab moved those differences in rev-vdW-DF2 by a mean 0.11 eV (13% of their mean size) and at most 0.53 eV, in 18 cases, and the formation energies by a mean 0.09 eV (5% of their mean size) and at most 0.59 eV, in 20 cases.", "Between the atoms, a larger slab moved those differences in rev-vdW-DF2 by a mean 0.08 eV (4% of their mean size) and at most 0.37 eV, in 9 cases, and the formation energies by a mean 0.05 eV (4% of their mean size) and at most 0.20 eV, in 9 cases.", "With three times the starts, on the same potential, 1 of 119 states and 1 of 15 tops were new or over 0.05 eV lower."], "states": {"on the face": {"mean_formation_energy_eV": {"from": "½ H2, in the gas", "rev-vdW-DF2": -0.4, "RPBE": -0.27, "BEEF-vdW": -0.22, "r²SCAN+rVV10": -0.49, "range": "0.27 eV, 78% of their mean size", "signs": "agree"}, "in_rev-vdW-DF2": {"depth_Å": -1.6, "height_over_the_clean_face's_outermost_atoms_Å": 1.67, "nearest_neighbours_Å": {"Ir": [1.6]}, "nearest_other_guest_Å": 2.08, "bader_charge_e": -0.02, "largest_move_of_a_film_atom_Å": 0.13, "strain_energy_of_the_film_without_its_guests_on_the_structures_mesh_eV": 0.15, "wavenumbers_cm-1": "409 526 2130", "it_and_its_neighbours_Å": "H 0.00 0.00 1.67; Ir 0.00 0.40 0.12; H 2.76 2.04 1.04; H 4.10 -1.92 1.65; H 0.01 1.99 1.05; H -2.73 0.45 1.64; H 0.05 -2.74 1.03"}}, "shallow": {"energy_over_that_on_the_face_eV": {"rev-vdW-DF2": 1.42, "RPBE": 1.35, "BEEF-vdW": 1.37, "r²SCAN+rVV10": 1.48, "range": "0.13 eV, 9% of their mean size", "signs": "agree"}, "in_rev-vdW-DF2": {"depth_Å": 1.39, "height_over_the_clean_face's_outermost_atoms_Å": -1.22, "nearest_neighbours_Å": {"Ir": [1.66, 1.84, 1.93, 1.94]}, "nearest_other_guest_Å": 2.85, "bader_charge_e": -0.04, "largest_move_of_a_film_atom_Å": 0.45, "strain_energy_of_the_film_without_its_guests_on_the_structures_mesh_eV": 0.91, "wavenumbers_cm-1": "626 790 1525", "it_and_its_neighbours_Å": "H 0.00 0.00 -1.22; Ir 0.19 -0.10 0.43; Ir -1.33 0.77 -2.23; Ir 0.10 -1.66 -2.20; Ir 1.48 0.75 -2.21; H -1.32 -0.76 1.20; H -3.99 2.30 1.66; H -3.99 -0.86 1.05; H 1.48 -2.44 1.68; H 0.11 1.56 1.17"}}, "deep": {"energy_over_that_on_the_face_eV": {"rev-vdW-DF2": 1.41, "RPBE": 1.36, "BEEF-vdW": 1.36, "r²SCAN+rVV10": 1.49, "range": "0.13 eV, 9% of their mean size", "signs": "agree"}, "in_rev-vdW-DF2": {"depth_Å": 3.35, "height_over_the_clean_face's_outermost_atoms_Å": -3.43, "nearest_neighbours_Å": {"Ir": [1.89, 1.9, 1.91, 2.05, 2.07, 2.08]}, "nearest_other_guest_Å": 5.11, "bader_charge_e": 0.0, "largest_move_of_a_film_atom_Å": 0.07, "strain_energy_of_the_film_without_its_guests_on_the_structures_mesh_eV": 0.26, "wavenumbers_cm-1": "520 549 569", "it_and_its_neighbours_Å": "H 0.00 0.00 -3.43; Ir -1.40 -0.79 -4.42; Ir 1.41 -0.79 -4.42; Ir 0.01 1.64 -4.41; Ir 0.00 -1.59 -2.14; Ir -1.39 0.82 -2.14; Ir 1.40 0.82 -2.13; H -2.72 1.60 1.07; H -1.38 -2.34 1.68; H 2.74 1.61 1.07; H 0.01 0.01 1.68; H -1.32 3.96 1.07"}}}, "barriers": {"rates": "By transition-state theory for one atom, at kT/h over the highest in free energy of the top and the two states, with no tunnelling or count of equivalent paths. Only that atom vibrates, harmonically and as in rev-vdW-DF2, with modes under 50 cm⁻¹ raised to that. At a top it has the two modes across its own motion.", "°C": [200, 300, 400], "from the face to the shallow state": {"route": "PET-MAD's route has 2 saddles, of which DFT tried the highest 2. DFT tried the tops of 3 routes.", "inward": {"barrier_eV": {"rev-vdW-DF2": 1.46, "RPBE": 1.39, "BEEF-vdW": 1.4, "r²SCAN+rVV10": 1.52, "range": "0.13 eV, 9% of their mean size"}, "rev-vdW-DF2_zero_point_change_to_the_top_eV": -0.03, "rev-vdW-DF2_prefactor_at_300_°C_per_s": "6.2e+12", "log10_rate_constant_per_s": {"rev-vdW-DF2": [-2.4, 0.2, 2.1], "RPBE": [-1.7, 0.9, 2.6], "BEEF-vdW": [-1.8, 0.8, 2.6], "r²SCAN+rVV10": [-3.1, -0.3, 1.6], "range": [1.4, 1.2, 1.0]}}, "outward": {"no_single_barrier_or_rate": "In rev-vdW-DF2 on the structures' mesh, the route passes a minimum 0.25 eV under this state, at a depth of 0.4 Å, from which it has to climb 0.23 eV. That minimum would hold the atom, and the top's height wouldn't give the time that this way takes.", "top_over_this_state_eV": {"rev-vdW-DF2": 0.03, "RPBE": 0.04, "BEEF-vdW": 0.03, "r²SCAN+rVV10": 0.05, "range": "0.02 eV, of values near zero"}}, "top_in_rev-vdW-DF2": {"depth_Å": 1.2, "height_over_the_clean_face's_outermost_atoms_Å": -1.13, "nearest_neighbours_Å": {"Ir": [1.65, 1.79, 1.85]}, "nearest_other_guest_Å": 2.57, "bader_charge_e": -0.02, "largest_move_of_a_film_atom_Å": 0.44, "strain_energy_of_the_film_without_its_guests_on_the_structures_mesh_eV": 0.89, "wavenumbers_cm-1": "959 1631", "it_and_its_neighbours_Å": "H 0.00 0.00 -1.13; Ir 0.55 0.14 0.42; Ir -0.99 1.01 -2.24; Ir 0.44 -1.44 -2.21; H -0.95 -0.52 1.20; H -3.64 2.53 1.66; H -3.63 -0.64 1.06; H 1.81 -2.21 1.68; H 0.42 1.79 1.17"}, "minima_on_its_two_sides_in_rev-vdW-DF2": {"outer": {"is": "with a further guest on another site", "depth_Å": 0.4, "eV_against_the_top_on_the_structures_mesh": -0.27}, "inner": {"is": "shallow", "depth_Å": 1.4, "eV_against_the_top_on_the_structures_mesh": -0.03}}}, "from the shallow state to the deep state": {"route": "PET-MAD's route has 8 saddles, of which DFT tried the highest 4.", "inward": {"no_single_barrier_or_rate": "On PET-MAD the route passes a minimum 1.2 eV under this state, at a depth of -1.3 Å, from which it has to climb 1.5 eV. If it is that deep, it would hold the atom, and the top's height wouldn't give the time that this way takes.", "top_over_this_state_eV": {"rev-vdW-DF2": 0.3, "RPBE": 0.29, "BEEF-vdW": 0.27, "r²SCAN+rVV10": 0.3, "range": "0.03 eV, 10% of their mean size"}}, "outward": {"no_single_barrier_or_rate": "On PET-MAD the route passes a minimum 1.3 eV under this state, at a depth of -1.3 Å, from which it has to climb 1.3 eV. If it is that deep, it would hold the atom, and the top's height wouldn't give the time that this way takes.", "top_over_this_state_eV": {"rev-vdW-DF2": 0.31, "RPBE": 0.28, "BEEF-vdW": 0.27, "r²SCAN+rVV10": 0.29, "range": "0.04 eV, 14% of their mean size"}}, "top_in_rev-vdW-DF2": {"depth_Å": 2.12, "height_over_the_clean_face's_outermost_atoms_Å": -2.17, "nearest_neighbours_Å": {"Ir": [1.7, 1.7, 1.7]}, "nearest_other_guest_Å": 3.83, "bader_charge_e": -0.12, "largest_move_of_a_film_atom_Å": 0.13, "strain_energy_of_the_film_without_its_guests_on_the_structures_mesh_eV": 0.55, "wavenumbers_cm-1": "1705 1721", "it_and_its_neighbours_Å": "H 0.00 0.00 -2.17; Ir 1.47 0.86 -2.17; Ir 0.00 -1.70 -2.17; Ir -1.47 0.86 -2.19; H 2.73 -3.14 1.08; H -0.01 0.01 1.66; H -0.01 -3.15 1.06; H 1.37 2.36 1.69; H -4.06 -0.77 1.06"}, "minima_on_its_two_sides_in_rev-vdW-DF2": {"outer": {"is": "shallow", "depth_Å": 1.69, "eV_against_the_top_on_the_structures_mesh": -0.18}, "inner": {"is": "deep", "depth_Å": 3.37, "eV_against_the_top_on_the_structures_mesh": -0.36}}}}, "doubts": ["Some of these results are doubtful; see the notes after them."], "notes_on_the_results": {"doubts": ["The shallow state isn't the lowest that was found. A structure with a further guest on another site lies 0.25 eV lower, in rev-vdW-DF2 on the structures' mesh, and such structures weren't sought for themselves.", "The top before the shallow state isn't on PET-MAD's lowest route, which gave none in DFT, so it may be too high. Its highest saddle lay under one of the two states."]}, "run_times": ["rev-vdW-DF2 single points on a crystal at several volumes in VASP (1 atoms): 359 s on 16 vCPUs (AMD EPYC).", "RPBE single points on a crystal at several volumes in VASP (1 atoms): 35 s on 16 vCPUs (AMD EPYC).", "BEEF-vdW single points on a crystal at several volumes in VASP (1 atoms): 226 s on 16 vCPUs (Intel Xeon).", "r²SCAN+rVV10 single points on a crystal at several volumes in VASP (1 atoms): 80 s on 16 vCPUs (AMD EPYC).", "a search with the learned potential PET-MAD, 9 runs (54 to 60 atoms): 14 to 2,511 s each on 16 vCPUs (AMD EPYC, Intel Xeon).", "rev-vdW-DF2 relaxation of a slab in VASP, with the learned potential PET-MAD choosing the steps, 21 runs (54 to 60 atoms): 656 to 4,232 s each on 16 vCPUs (AMD EPYC, Intel Xeon).", "rev-vdW-DF2 single point on a slab in VASP, with Bader's charges by critic2, 9 runs (54 to 60 atoms): 440 to 768 s each on 16 vCPUs (AMD EPYC, Intel Xeon).", "RPBE, BEEF-vdW and r²SCAN+rVV10 single points on a slab in VASP, 6 runs (54 to 60 atoms): 1,886 to 3,903 s each on 16 vCPUs (AMD EPYC, Intel Xeon).", "rev-vdW-DF2 test for spin in VASP (54 atoms): 1,408 s on 16 vCPUs (AMD EPYC).", "rev-vdW-DF2 test for spin, force constants of a guest, and single point without it in VASP, 5 runs (60 atoms): 1,942 to 4,110 s each on 16 vCPUs (AMD EPYC, Intel Xeon).", "rev-vdW-DF2 search for a saddle in VASP, with the learned potential PET-MAD choosing the steps, 8 runs (60 atoms): 1,353 to 2,483 s each on 16 vCPUs (AMD EPYC).", "rev-vdW-DF2 relaxations from a saddle's two sides in VASP, with the learned potential PET-MAD choosing the steps, 3 runs (60 atoms): 2,396 to 4,742 s each on 16 vCPUs (AMD EPYC).", "rev-vdW-DF2 relaxation of a molecule, and its single points in four functionals, in VASP (2 atoms): 132 s on 16 vCPUs (AMD EPYC)."]}